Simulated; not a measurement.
{"material": "amorphous Ta₀.₆Si₀.₄O₁.₆₇N₀.₄₂ on GaN", "family": "amorphous insulators on GaN and silicon carbide", "design": {"channel": "GaN", "host": "Ta", "guest": "Si", "share": 0.4, "nitrogen": 0.2}, "what": "one periodic stack of amorphous Ta₀.₆Si₀.₄O₁.₆₇N₀.₄₂ and GaN(0001), with two interfaces", "formula": "Ga120Ta21H18N137O64Si14", "method": "Quenched from the melt with the learned potential PET-MAD, and partly relaxed in r²SCAN with the channel's inner planes held. The barriers use this stack's line-up, HSE06 edges for the channel, and dielectric-dependent PBE0 edges for the vibrating glass. The channel is two mirrored halves, whose backs are capped with hydrogen and face each other across a gap.", "check_against_measurements": {"summary": "Barriers for holes were compared with 18 photoemission values from three groups, mostly of simple oxides on GaN. A change of insulator within one group's values was 0.63 eV off, against 1.03 eV for predicting no change, but among the metal oxides alone it was hardly better than predicting no change. Barriers for electrons failed the same check (1.6 eV off, no better than no change), and oxynitrides, the interface's own dipole and the other properties are unchecked.", "properties": {"barrier for holes": {"bar": "missed, with an error in a change of 0.63 eV, where 0.5 was allowed and predicting no change gives 1.03", "least_change_taken_as_resolved": "0.65 eV"}}, "failed": {"barrier for electrons": "an error in a change of 1.63 eV, against a bar of 0.50 and 1.60 for predicting no change"}}, "caveats": ["The hybrid's gaps of these glasses can miss those of real films by about 2 eV either way. Silica's is 9.9 eV against a measured 8.9 (Afanas'ev and Stesmans, 2000), and MgO's barriers on GaN are 2.3 eV for holes and 0.1 for electrons, against a measured 1.2 and 2.8 (Supardan and colleagues, 2019)."], "caution": "Some of these results are doubtful; see the notes after them.", "against_photoemission": "This very pair wasn't compared. In the check's Ta₂O₅ on GaN, the insulator's conduction edge over the channel's valence edge is 0.78 eV above one group's measured value, and the barrier for holes is 0.44 eV above one group's measured value. Nitrogen moves the valence edge, and this design may miss by another amount.", "quench_ps": 13.8, "barriers_ev": {"electrons": 1.149, "holes": 0.613}, "r2scan_gap_at_one_k_point_ev": 1.881, "largest_force_left_ev_angstrom": 0.046, "structure_from_learned_potential": {"lattice_angstrom": [[9.567, 5.524, 0.0], [-9.567, 5.524, 0.0], [0.0, 0.0, 46.704]], "sites_fractional": [["Ga", 0.9973, 0.4991, 0.5986], ["Ga", 0.162, 0.8302, 0.5997], ["Ga", 0.0006, 0.0005, 0.5936], ["Ga", 0.1663, 0.3361, 0.6044], ["Ga", 0.3343, 0.6803, 0.599], ["Ga", 0.3403, 0.1708, 0.6018], ["Ga", 0.4961, 0.5084, 0.5996], ["Ga", 0.6655, 0.8347, 0.5998], ["Ga", 0.4825, 0.9723, 0.602], ["Ga", 0.6655, 0.3283, 0.6008], ["Ga", 0.8198, 0.6617, 0.5997], ["Ga", 0.8298, 0.1672, 0.6009], ["N", 0.1619, 0.6656, 0.5856], ["N", 0.3296, 0.9986, 0.588], ["N", 0.1702, 0.1696, 0.5888], ["N", 0.3263, 0.5034, 0.5881], ["N", 0.5054, 0.8319, 0.5828], ["N", 0.5025, 0.3411, 0.5876], ["N", 0.6632, 0.6693, 0.5852], ["N", 0.8347, 0.0031, 0.5872], ["N", 0.6544, 0.1539, 0.5884], ["N", 0.8278, 0.4973, 0.5863], ["N", 0.9919, 0.8297, 0.586], ["N", 0.0006, 0.3321, 0.5874], ["Ga", 0.1664, 0.6663, 0.5444], ["Ga", 0.3338, 0.0, 0.5457], ["Ga", 0.1694, 0.1695, 0.5452], ["Ga", 0.3321, 0.5007, 0.5457], ["Ga", 0.5008, 0.8337, 0.5432], ["Ga", 0.5013, 0.3351, 0.5455], ["Ga", 0.6662, 0.6672, 0.5443], ["Ga", 0.8314, 0.0001, 0.5446], ["Ga", 0.6642, 0.1641, 0.546], ["Ga", 0.8322, 0.4993, 0.5448], ["Ga", 0.9989, 0.8313, 0.5441], ["Ga", 0.0009, 0.3331, 0.5455], ["N", 0.0, 0.5, 0.5314], ["N", 0.1667, 0.8333, 0.5314], ["N", 0.0, 0.0, 0.5314], ["N", 0.1667, 0.3333, 0.5314], ["N", 0.3333, 0.6667, 0.5314], ["N", 0.3333, 0.1667, 0.5314], ["N", 0.5, 0.5, 0.5314], ["N", 0.6667, 0.8333, 0.5314], ["N", 0.5, 0.0, 0.5314], ["N", 0.6667, 0.3333, 0.5314], ["N", 0.8333, 0.6667, 0.5314], ["N", 0.8333, 0.1667, 0.5314], ["Ga", 0.0, 0.5, 0.4895], ["Ga", 0.1667, 0.8333, 0.4895], ["Ga", 0.0, 0.0, 0.4895], ["Ga", 0.1667, 0.3333, 0.4895], ["Ga", 0.3333, 0.6667, 0.4895], ["Ga", 0.3333, 0.1667, 0.4895], ["Ga", 0.5, 0.5, 0.4895], ["Ga", 0.6667, 0.8333, 0.4895], ["Ga", 0.5, 0.0, 0.4895], ["Ga", 0.6667, 0.3333, 0.4895], ["Ga", 0.8333, 0.6667, 0.4895], ["Ga", 0.8333, 0.1667, 0.4895], ["N", 0.1667, 0.6667, 0.4758], ["N", 0.3333, 1.0, 0.4758], ["N", 0.1667, 0.1667, 0.4758], ["N", 0.3333, 0.5, 0.4758], ["N", 0.5, 0.8333, 0.4758], ["N", 0.5, 0.3333, 0.4758], ["N", 0.6667, 0.6667, 0.4758], ["N", 0.8333, 1.0, 0.4758], ["N", 0.6667, 0.1667, 0.4758], ["N", 0.8333, 0.5, 0.4758], ["N", 0.0, 0.8333, 0.4758], ["N", 1.0, 0.3333, 0.4758], ["Ga", 0.1667, 0.6667, 0.4339], ["Ga", 0.3333, 1.0, 0.4339], ["Ga", 0.1667, 0.1667, 0.4339], ["Ga", 0.3333, 0.5, 0.4339], ["Ga", 0.5, 0.8333, 0.4339], ["Ga", 0.5, 0.3333, 0.4339], ["Ga", 0.6667, 0.6667, 0.4339], ["Ga", 0.8333, 1.0, 0.4339], ["Ga", 0.6667, 0.1667, 0.4339], ["Ga", 0.8333, 0.5, 0.4339], ["Ga", 0.0, 0.8333, 0.4339], ["Ga", 1.0, 0.3333, 0.4339], ["N", 0.0, 0.5, 0.4202], ["N", 0.1667, 0.8333, 0.4202], ["N", 0.0, 0.0, 0.4202], ["N", 0.1667, 0.3333, 0.4202], ["N", 0.3333, 0.6667, 0.4202], ["N", 0.3333, 0.1667, 0.4202], ["N", 0.5, 0.5, 0.4202], ["N", 0.6667, 0.8333, 0.4202], ["N", 0.5, 0.0, 0.4202], ["N", 0.6667, 0.3333, 0.4202], ["N", 0.8333, 0.6667, 0.4202], ["N", 0.8333, 0.1667, 0.4202], ["Ga", 0.0, 0.5, 0.3783], ["Ga", 0.1667, 0.8333, 0.3783], ["Ga", 0.0, 0.0, 0.3783], ["Ga", 0.1667, 0.3333, 0.3783], ["Ga", 0.3333, 0.6667, 0.3783], ["Ga", 0.3333, 0.1667, 0.3783], ["Ga", 0.5, 0.5, 0.3783], ["Ga", 0.6667, 0.8333, 0.3783], ["Ga", 0.5, 0.0, 0.3783], ["Ga", 0.6667, 0.3333, 0.3783], ["Ga", 0.8333, 0.6667, 0.3783], ["Ga", 0.8333, 0.1667, 0.3783], ["N", 0.1667, 0.6667, 0.3646], ["N", 0.3333, 1.0, 0.3646], ["N", 0.1667, 0.1667, 0.3646], ["N", 0.3333, 0.5, 0.3646], ["N", 0.5, 0.8333, 0.3646], ["N", 0.5, 0.3333, 0.3646], ["N", 0.6667, 0.6667, 0.3646], ["N", 0.8333, 1.0, 0.3646], ["N", 0.6667, 0.1667, 0.3646], ["N", 0.8333, 0.5, 0.3646], ["N", 0.0, 0.8333, 0.3646], ["N", 1.0, 0.3333, 0.3646], ["H", 0.3333, 1.0, 0.3428], ["H", 0.1667, 0.1667, 0.3428], ["H", 0.3333, 0.5, 0.3428], ["H", 0.5, 0.8333, 0.3428], ["H", 0.6667, 0.6667, 0.3428], ["H", 0.6667, 0.1667, 0.3428], ["H", 0.8333, 0.5, 0.3428], ["H", 0.0, 0.8333, 0.3428], ["H", 1.0, 0.3333, 0.3428], ["Ga", 0.0021, 0.5029, 0.0023], ["Ga", 0.1759, 0.8361, 0.9978], ["Ga", 0.0032, 0.008, 0.9976], ["Ga", 0.1693, 0.3371, 0.0005], ["Ga", 0.3406, 0.6719, 0.9992], ["Ga", 0.3334, 0.1695, 0.0022], ["Ga", 0.5024, 0.5024, 0.0018], ["Ga", 0.6737, 0.8402, 0.0007], ["Ga", 0.5052, 0.0051, 0.0005], ["Ga", 0.6659, 0.3369, 0.0004], ["Ga", 0.8342, 0.671, 0.0002], ["Ga", 0.8383, 0.1721, 0.9991], ["N", 0.1728, 0.6695, 0.0134], ["N", 0.3363, 0.0031, 0.0139], ["N", 0.1666, 0.169, 0.0144], ["N", 0.3355, 0.5047, 0.0134], ["N", 0.505, 0.836, 0.0139], ["N", 0.5014, 0.3363, 0.0153], ["N", 0.6693, 0.6702, 0.0141], ["N", 0.8383, 0.0058, 0.0141], ["N", 0.6715, 0.1722, 0.013], ["N", 0.8339, 0.5051, 0.0145], ["N", 0.0061, 0.8388, 0.0107], ["N", 0.0028, 0.3377, 0.0147], ["Ga", 0.168, 0.6675, 0.0553], ["Ga", 0.3335, 0.0, 0.0555], ["Ga", 0.1659, 0.1665, 0.0556], ["Ga", 0.3331, 0.5007, 0.0555], ["Ga", 0.5007, 0.8333, 0.0555], ["Ga", 0.5005, 0.3336, 0.0563], ["Ga", 0.6673, 0.6673, 0.0558], ["Ga", 0.8346, 0.0012, 0.0554], ["Ga", 0.6678, 0.1674, 0.0551], ["Ga", 0.833, 0.5006, 0.0558], ["Ga", 0.0017, 0.835, 0.0542], ["Ga", 0.0001, 0.3333, 0.0558], ["N", 0.0, 0.5, 0.0693], ["N", 0.1667, 0.8333, 0.0693], ["N", 0.0, 0.0, 0.0693], ["N", 0.1667, 0.3333, 0.0693], ["N", 0.3333, 0.6667, 0.0693], ["N", 0.3333, 0.1667, 0.0693], ["N", 0.5, 0.5, 0.0693], ["N", 0.6667, 0.8333, 0.0693], ["N", 0.5, 0.0, 0.0693], ["N", 0.6667, 0.3333, 0.0693], ["N", 0.8333, 0.6667, 0.0693], ["N", 0.8333, 0.1667, 0.0693], ["Ga", 0.0, 0.5, 0.1112], ["Ga", 0.1667, 0.8333, 0.1112], ["Ga", 0.0, 0.0, 0.1112], ["Ga", 0.1667, 0.3333, 0.1112], ["Ga", 0.3333, 0.6667, 0.1112], ["Ga", 0.3333, 0.1667, 0.1112], ["Ga", 0.5, 0.5, 0.1112], ["Ga", 0.6667, 0.8333, 0.1112], ["Ga", 0.5, 0.0, 0.1112], ["Ga", 0.6667, 0.3333, 0.1112], ["Ga", 0.8333, 0.6667, 0.1112], ["Ga", 0.8333, 0.1667, 0.1112], ["N", 0.1667, 0.6667, 0.1249], ["N", 0.3333, 1.0, 0.1249], ["N", 0.1667, 0.1667, 0.1249], ["N", 0.3333, 0.5, 0.1249], ["N", 0.5, 0.8333, 0.1249], ["N", 0.5, 0.3333, 0.1249], ["N", 0.6667, 0.6667, 0.1249], ["N", 0.8333, 1.0, 0.1249], ["N", 0.6667, 0.1667, 0.1249], ["N", 0.8333, 0.5, 0.1249], ["N", 0.0, 0.8333, 0.1249], ["N", 1.0, 0.3333, 0.1249], ["Ga", 0.1667, 0.6667, 0.1668], ["Ga", 0.3333, 1.0, 0.1668], ["Ga", 0.1667, 0.1667, 0.1668], ["Ga", 0.3333, 0.5, 0.1668], ["Ga", 0.5, 0.8333, 0.1668], ["Ga", 0.5, 0.3333, 0.1668], ["Ga", 0.6667, 0.6667, 0.1668], ["Ga", 0.8333, 1.0, 0.1668], ["Ga", 0.6667, 0.1667, 0.1668], ["Ga", 0.8333, 0.5, 0.1668], ["Ga", 0.0, 0.8333, 0.1668], ["Ga", 1.0, 0.3333, 0.1668], ["N", 0.0, 0.5, 0.1805], ["N", 0.1667, 0.8333, 0.1805], ["N", 0.0, 0.0, 0.1805], ["N", 0.1667, 0.3333, 0.1805], ["N", 0.3333, 0.6667, 0.1805], ["N", 0.3333, 0.1667, 0.1805], ["N", 0.5, 0.5, 0.1805], ["N", 0.6667, 0.8333, 0.1805], ["N", 0.5, 0.0, 0.1805], ["N", 0.6667, 0.3333, 0.1805], ["N", 0.8333, 0.6667, 0.1805], ["N", 0.8333, 0.1667, 0.1805], ["Ga", 0.0, 0.5, 0.2224], ["Ga", 0.1667, 0.8333, 0.2224], ["Ga", 0.0, 0.0, 0.2224], ["Ga", 0.1667, 0.3333, 0.2224], ["Ga", 0.3333, 0.6667, 0.2224], ["Ga", 0.3333, 0.1667, 0.2224], ["Ga", 0.5, 0.5, 0.2224], ["Ga", 0.6667, 0.8333, 0.2224], ["Ga", 0.5, 0.0, 0.2224], ["Ga", 0.6667, 0.3333, 0.2224], ["Ga", 0.8333, 0.6667, 0.2224], ["Ga", 0.8333, 0.1667, 0.2224], ["N", 0.1667, 0.6667, 0.2361], ["N", 0.3333, 1.0, 0.2361], ["N", 0.1667, 0.1667, 0.2361], ["N", 0.3333, 0.5, 0.2361], ["N", 0.5, 0.8333, 0.2361], ["N", 0.5, 0.3333, 0.2361], ["N", 0.6667, 0.6667, 0.2361], ["N", 0.8333, 1.0, 0.2361], ["N", 0.6667, 0.1667, 0.2361], ["N", 0.8333, 0.5, 0.2361], ["N", 0.0, 0.8333, 0.2361], ["N", 1.0, 0.3333, 0.2361], ["H", 0.3333, 1.0, 0.258], ["H", 0.1667, 0.1667, 0.258], ["H", 0.3333, 0.5, 0.258], ["H", 0.5, 0.8333, 0.258], ["H", 0.6667, 0.6667, 0.258], ["H", 0.6667, 0.1667, 0.258], ["H", 0.8333, 0.5, 0.258], ["H", 0.0, 0.8333, 0.258], ["H", 1.0, 0.3333, 0.258], ["O", 0.3898, 0.434, 0.8007], ["O", 0.6687, 0.3031, 0.6408], ["O", 0.8224, 0.3322, 0.7558], ["Ta", 0.9928, 0.7227, 0.8263], ["N", 0.3138, 0.134, 0.8218], ["O", 0.0191, 0.2093, 0.9141], ["O", 0.9956, 0.7624, 0.691], ["O", 0.1929, 0.2314, 0.8715], ["Si", 0.0788, 0.2724, 0.8825], ["O", 0.155, 0.3626, 0.8217], ["Ta", 0.7861, 0.7936, 0.9315], ["N", 0.8616, 0.4344, 0.9076], ["Si", 0.0147, 0.1911, 0.9493], ["O", 0.4894, 0.4985, 0.9622], ["Si", 0.5257, 0.2685, 0.6588], ["O", 0.2218, 0.8272, 0.9602], ["Si", 0.1489, 0.5001, 0.8122], ["O", 0.0059, 0.7839, 0.7469], ["O", 0.3734, 0.3949, 0.9158], ["Ta", 0.6219, 0.7809, 0.7201], ["O", 0.1874, 0.3283, 0.6432], ["N", 0.7819, 0.6391, 0.6409], ["O", 0.3534, 0.781, 0.8558], ["O", 0.0436, 0.3833, 0.68], ["N", 0.3848, 0.8114, 0.6319], ["O", 0.5022, 0.9804, 0.962], ["Ta", 0.4724, 0.7453, 0.6575], ["O", 0.8739, 0.5855, 0.8525], ["N", 0.6581, 0.3639, 0.9602], ["N", 0.3111, 0.643, 0.8051], ["O", 0.9457, 0.7855, 0.9108], ["O", 0.3878, 0.1979, 0.6395], ["Ta", 0.6627, 0.2766, 0.8903], ["Si", 0.326, 0.7902, 0.822], ["Si", 0.9535, 0.4747, 0.7674], ["O", 0.7109, 0.1445, 0.9074], ["O", 0.6724, 0.989, 0.8511], ["O", 0.9071, 0.792, 0.8013], ["Si", 0.3157, 0.9989, 0.8038], ["O", 0.0649, 0.5545, 0.8316], ["Ta", 0.8622, 0.3216, 0.6681], ["O", 0.6306, 0.5876, 0.786], ["O", 0.8458, 0.1971, 0.6393], ["O", 0.7357, 0.9692, 0.7262], ["Ta", 0.4761, 0.0013, 0.7058], ["Ta", 0.9252, 0.6071, 0.7171], ["O", 0.5074, 0.1543, 0.6826], ["Si", 0.2893, 0.7376, 0.8885], ["O", 0.3148, 0.5674, 0.672], ["Ta", 0.4727, 0.628, 0.7881], ["O", 0.9715, 0.502, 0.6375], ["N", 0.0231, 0.8651, 0.8545], ["Si", 0.1982, 0.4033, 0.6738], ["Si", 0.0721, 0.8268, 0.8884], ["O", 0.0076, 0.0424, 0.9581], ["N", 0.2235, 0.9904, 0.8876], ["Ta", 0.9652, 0.4963, 0.873], ["O", 0.9075, 0.5705, 0.7865], ["Si", 0.3687, 0.8503, 0.9477], ["Ta", 0.8294, 0.5005, 0.9431], ["O", 0.9746, 0.5112, 0.9636], ["Ta", 0.9503, 0.6532, 0.6562], ["O", 0.7718, 0.2042, 0.6995], ["Ta", 0.8032, 0.6712, 0.7702], ["Ta", 0.7806, 0.0592, 0.8839], ["N", 0.4507, 0.9579, 0.8073], ["N", 0.8595, 0.4903, 0.6849], ["O", 0.6501, 0.8441, 0.6384], ["O", 0.1959, 0.253, 0.762], ["O", 0.8735, 0.1849, 0.9608], ["O", 0.507, 0.5708, 0.6378], ["N", 0.6114, 0.6714, 0.915], ["O", 0.8128, 0.9354, 0.9032], ["O", 0.6276, 0.6781, 0.6864], ["Si", 0.6263, 0.5768, 0.6597], ["O", 0.826, 0.6677, 0.9583], ["O", 0.6206, 0.4114, 0.9053], ["O", 0.0926, 0.4223, 0.8775], ["O", 0.5747, 0.0749, 0.7392], ["O", 0.9403, 0.1706, 0.8629], ["O", 0.763, 0.5382, 0.7383], ["O", 0.0621, 0.4416, 0.7827], ["O", 0.9768, 0.2074, 0.7339], ["O", 0.0985, 0.7958, 0.6362], ["O", 0.4802, 0.6734, 0.7477], ["O", 0.3757, 0.701, 0.957], ["O", 0.7179, 0.8434, 0.9627], ["O", 0.3281, 0.6239, 0.9011], ["Ta", 0.1702, 0.9476, 0.7376], ["Ta", 0.2235, 0.2561, 0.802], ["N", 0.6002, 0.8031, 0.8039], ["O", 0.154, 0.3278, 0.9614], ["O", 0.3442, 0.2013, 0.9636], ["O", 0.0382, 0.5576, 0.7382], ["O", 0.2173, 0.329, 0.7033], ["Ta", 0.7847, 0.1557, 0.7407], ["Si", 0.1283, 0.2231, 0.7293], ["Si", 0.387, 0.0314, 0.8979], ["O", 0.4655, 0.161, 0.9203], ["O", 0.7578, 0.0899, 0.7812], ["O", 0.5006, 0.1144, 0.8717], ["O", 0.562, 0.4192, 0.6723], ["N", 0.2851, 0.9155, 0.7141], ["N", 0.5106, 0.8515, 0.6932], ["Ta", 0.43, 0.5771, 0.9287], ["O", 0.1251, 0.0765, 0.7215], ["N", 0.1959, 0.8281, 0.8143], ["O", 0.2812, 0.024, 0.7705], ["O", 0.7598, 0.7682, 0.742], ["Ta", 0.4778, 0.3273, 0.9392], ["Ta", 0.1705, 0.0674, 0.8522], ["Ta", 0.6367, 0.9814, 0.8106], ["N", 0.1144, 0.6937, 0.8859], ["N", 0.3781, 0.8795, 0.9108], ["O", 0.0695, 0.1015, 0.8208], ["O", 0.7784, 0.3197, 0.8583]]}, "structure_after_r2scan": {"lattice_angstrom": [[9.567, 5.524, 0.0], [-9.567, 5.524, 0.0], [0.0, 0.0, 46.704]], "sites_fractional": [["Ga", 0.9975, 0.4965, 0.599], ["Ga", 0.1608, 0.8276, 0.6004], ["Ga", 0.0001, 0.9987, 0.5943], ["Ga", 0.1661, 0.3329, 0.6046], ["Ga", 0.3344, 0.6784, 0.5996], ["Ga", 0.3397, 0.168, 0.6019], ["Ga", 0.4961, 0.505, 0.5999], ["Ga", 0.6648, 0.8319, 0.6002], ["Ga", 0.4826, 0.9708, 0.6026], ["Ga", 0.6653, 0.3255, 0.6012], ["Ga", 0.8192, 0.6586, 0.6006], ["Ga", 0.8295, 0.165, 0.6011], ["N", 0.1626, 0.664, 0.5859], ["N", 0.3289, 0.9954, 0.5881], ["N", 0.1702, 0.1674, 0.5886], ["N", 0.3267, 0.5015, 0.5884], ["N", 0.5047, 0.8301, 0.5831], ["N", 0.5025, 0.3382, 0.5877], ["N", 0.6632, 0.6667, 0.5855], ["N", 0.8337, 0.0004, 0.5873], ["N", 0.6549, 0.1525, 0.5883], ["N", 0.828, 0.495, 0.5866], ["N", 0.9912, 0.8274, 0.5865], ["N", 0.0007, 0.3299, 0.5875], ["Ga", 0.1665, 0.6662, 0.5447], ["Ga", 0.3337, 0.9995, 0.5459], ["Ga", 0.1693, 0.1692, 0.5454], ["Ga", 0.3321, 0.5007, 0.546], ["Ga", 0.5009, 0.8337, 0.5434], ["Ga", 0.5014, 0.3348, 0.5456], ["Ga", 0.6663, 0.667, 0.5446], ["Ga", 0.8313, 0.9999, 0.5448], ["Ga", 0.6641, 0.1638, 0.5461], ["Ga", 0.8322, 0.4991, 0.5451], ["Ga", 0.9987, 0.8309, 0.5445], ["Ga", 0.0009, 0.333, 0.5457], ["N", 0.0, 0.5, 0.5314], ["N", 0.1667, 0.8333, 0.5314], ["N", 0.0, 0.0, 0.5314], ["N", 0.1667, 0.3333, 0.5314], ["N", 0.3333, 0.6667, 0.5314], ["N", 0.3333, 0.1667, 0.5314], ["N", 0.5, 0.5, 0.5314], ["N", 0.6667, 0.8333, 0.5314], ["N", 0.5, 0.0, 0.5314], ["N", 0.6667, 0.3333, 0.5314], ["N", 0.8333, 0.6667, 0.5314], ["N", 0.8333, 0.1667, 0.5314], ["Ga", 0.0, 0.5, 0.4895], ["Ga", 0.1667, 0.8333, 0.4895], ["Ga", 0.0, 0.0, 0.4895], ["Ga", 0.1667, 0.3333, 0.4895], ["Ga", 0.3333, 0.6667, 0.4895], ["Ga", 0.3333, 0.1667, 0.4895], ["Ga", 0.5, 0.5, 0.4895], ["Ga", 0.6667, 0.8333, 0.4895], ["Ga", 0.5, 0.0, 0.4895], ["Ga", 0.6667, 0.3333, 0.4895], ["Ga", 0.8333, 0.6667, 0.4895], ["Ga", 0.8333, 0.1667, 0.4895], ["N", 0.1667, 0.6667, 0.4758], ["N", 0.3333, 1.0, 0.4758], ["N", 0.1667, 0.1667, 0.4758], ["N", 0.3333, 0.5, 0.4758], ["N", 0.5, 0.8333, 0.4758], ["N", 0.5, 0.3333, 0.4758], ["N", 0.6667, 0.6667, 0.4758], ["N", 0.8333, 1.0, 0.4758], ["N", 0.6667, 0.1667, 0.4758], ["N", 0.8333, 0.5, 0.4758], ["N", 0.0, 0.8333, 0.4758], ["N", 1.0, 0.3333, 0.4758], ["Ga", 0.1667, 0.6667, 0.4339], ["Ga", 0.3333, 1.0, 0.4339], ["Ga", 0.1667, 0.1667, 0.4339], ["Ga", 0.3333, 0.5, 0.4339], ["Ga", 0.5, 0.8333, 0.4339], ["Ga", 0.5, 0.3333, 0.4339], ["Ga", 0.6667, 0.6667, 0.4339], ["Ga", 0.8333, 1.0, 0.4339], ["Ga", 0.6667, 0.1667, 0.4339], ["Ga", 0.8333, 0.5, 0.4339], ["Ga", 0.0, 0.8333, 0.4339], ["Ga", 1.0, 0.3333, 0.4339], ["N", 0.0, 0.5, 0.4202], ["N", 0.1667, 0.8333, 0.4202], ["N", 0.0, 0.0, 0.4202], ["N", 0.1667, 0.3333, 0.4202], ["N", 0.3333, 0.6667, 0.4202], ["N", 0.3333, 0.1667, 0.4202], ["N", 0.5, 0.5, 0.4202], ["N", 0.6667, 0.8333, 0.4202], ["N", 0.5, 0.0, 0.4202], ["N", 0.6667, 0.3333, 0.4202], ["N", 0.8333, 0.6667, 0.4202], ["N", 0.8333, 0.1667, 0.4202], ["Ga", 0.0, 0.5, 0.3783], ["Ga", 0.1667, 0.8333, 0.3783], ["Ga", 0.0, 0.0, 0.3783], ["Ga", 0.1667, 0.3333, 0.3783], ["Ga", 0.3333, 0.6667, 0.3783], ["Ga", 0.3333, 0.1667, 0.3783], ["Ga", 0.5, 0.5, 0.3783], ["Ga", 0.6667, 0.8333, 0.3783], ["Ga", 0.5, 0.0, 0.3783], ["Ga", 0.6667, 0.3333, 0.3783], ["Ga", 0.8333, 0.6667, 0.3783], ["Ga", 0.8333, 0.1667, 0.3783], ["N", 0.1667, 0.6667, 0.3646], ["N", 0.3333, 1.0, 0.3646], ["N", 0.1667, 0.1667, 0.3646], ["N", 0.3333, 0.5, 0.3646], ["N", 0.5, 0.8333, 0.3646], ["N", 0.5, 0.3333, 0.3646], ["N", 0.6667, 0.6667, 0.3646], ["N", 0.8333, 1.0, 0.3646], ["N", 0.6667, 0.1667, 0.3646], ["N", 0.8333, 0.5, 0.3646], ["N", 0.0, 0.8333, 0.3646], ["N", 1.0, 0.3333, 0.3646], ["H", 0.3333, 1.0, 0.3428], ["H", 0.1667, 0.1667, 0.3428], ["H", 0.3333, 0.5, 0.3428], ["H", 0.5, 0.8333, 0.3428], ["H", 0.6667, 0.6667, 0.3428], ["H", 0.6667, 0.1667, 0.3428], ["H", 0.8333, 0.5, 0.3428], ["H", 0.0, 0.8333, 0.3428], ["H", 1.0, 0.3333, 0.3428], ["Ga", 0.9995, 0.502, 0.0014], ["Ga", 0.1754, 0.8348, 0.9979], ["Ga", 0.0026, 0.0059, 0.9981], ["Ga", 0.1681, 0.3358, 0.0004], ["Ga", 0.3393, 0.67, 0.9994], ["Ga", 0.3331, 0.168, 0.0027], ["Ga", 0.5011, 0.5005, 0.0021], ["Ga", 0.6729, 0.8389, 0.0007], ["Ga", 0.5042, 0.0029, 0.0003], ["Ga", 0.6664, 0.3371, 0.0006], ["Ga", 0.8331, 0.6687, 0.0004], ["Ga", 0.8378, 0.1703, 0.9992], ["N", 0.171, 0.6672, 0.0132], ["N", 0.3361, 0.0015, 0.014], ["N", 0.1663, 0.1684, 0.0145], ["N", 0.3341, 0.5031, 0.0136], ["N", 0.5042, 0.8344, 0.014], ["N", 0.5008, 0.3353, 0.0155], ["N", 0.6682, 0.6689, 0.0141], ["N", 0.8377, 0.0042, 0.0143], ["N", 0.6707, 0.1706, 0.0129], ["N", 0.8335, 0.5042, 0.0149], ["N", 0.0057, 0.8372, 0.0109], ["N", 0.0021, 0.3378, 0.0143], ["Ga", 0.1675, 0.6668, 0.0551], ["Ga", 0.3336, 0.9997, 0.0555], ["Ga", 0.1659, 0.1666, 0.0557], ["Ga", 0.3327, 0.5005, 0.0555], ["Ga", 0.5006, 0.8332, 0.0555], ["Ga", 0.5004, 0.3336, 0.0564], ["Ga", 0.6672, 0.6672, 0.0557], ["Ga", 0.8344, 0.001, 0.0554], ["Ga", 0.6676, 0.1672, 0.055], ["Ga", 0.8331, 0.5005, 0.056], ["Ga", 0.0015, 0.8347, 0.0543], ["Ga", 0.0, 0.3337, 0.0555], ["N", 0.0, 0.5, 0.0693], ["N", 0.1667, 0.8333, 0.0693], ["N", 0.0, 0.0, 0.0693], ["N", 0.1667, 0.3333, 0.0693], ["N", 0.3333, 0.6667, 0.0693], ["N", 0.3333, 0.1667, 0.0693], ["N", 0.5, 0.5, 0.0693], ["N", 0.6667, 0.8333, 0.0693], ["N", 0.5, 0.0, 0.0693], ["N", 0.6667, 0.3333, 0.0693], ["N", 0.8333, 0.6667, 0.0693], ["N", 0.8333, 0.1667, 0.0693], ["Ga", 0.0, 0.5, 0.1112], ["Ga", 0.1667, 0.8333, 0.1112], ["Ga", 0.0, 0.0, 0.1112], ["Ga", 0.1667, 0.3333, 0.1112], ["Ga", 0.3333, 0.6667, 0.1112], ["Ga", 0.3333, 0.1667, 0.1112], ["Ga", 0.5, 0.5, 0.1112], ["Ga", 0.6667, 0.8333, 0.1112], ["Ga", 0.5, 0.0, 0.1112], ["Ga", 0.6667, 0.3333, 0.1112], ["Ga", 0.8333, 0.6667, 0.1112], ["Ga", 0.8333, 0.1667, 0.1112], ["N", 0.1667, 0.6667, 0.1249], ["N", 0.3333, 1.0, 0.1249], ["N", 0.1667, 0.1667, 0.1249], ["N", 0.3333, 0.5, 0.1249], ["N", 0.5, 0.8333, 0.1249], ["N", 0.5, 0.3333, 0.1249], ["N", 0.6667, 0.6667, 0.1249], ["N", 0.8333, 1.0, 0.1249], ["N", 0.6667, 0.1667, 0.1249], ["N", 0.8333, 0.5, 0.1249], ["N", 0.0, 0.8333, 0.1249], ["N", 1.0, 0.3333, 0.1249], ["Ga", 0.1667, 0.6667, 0.1668], ["Ga", 0.3333, 1.0, 0.1668], ["Ga", 0.1667, 0.1667, 0.1668], ["Ga", 0.3333, 0.5, 0.1668], ["Ga", 0.5, 0.8333, 0.1668], ["Ga", 0.5, 0.3333, 0.1668], ["Ga", 0.6667, 0.6667, 0.1668], ["Ga", 0.8333, 1.0, 0.1668], ["Ga", 0.6667, 0.1667, 0.1668], ["Ga", 0.8333, 0.5, 0.1668], ["Ga", 0.0, 0.8333, 0.1668], ["Ga", 1.0, 0.3333, 0.1668], ["N", 0.0, 0.5, 0.1805], ["N", 0.1667, 0.8333, 0.1805], ["N", 0.0, 0.0, 0.1805], ["N", 0.1667, 0.3333, 0.1805], ["N", 0.3333, 0.6667, 0.1805], ["N", 0.3333, 0.1667, 0.1805], ["N", 0.5, 0.5, 0.1805], ["N", 0.6667, 0.8333, 0.1805], ["N", 0.5, 0.0, 0.1805], ["N", 0.6667, 0.3333, 0.1805], ["N", 0.8333, 0.6667, 0.1805], ["N", 0.8333, 0.1667, 0.1805], ["Ga", 0.0, 0.5, 0.2224], ["Ga", 0.1667, 0.8333, 0.2224], ["Ga", 0.0, 0.0, 0.2224], ["Ga", 0.1667, 0.3333, 0.2224], ["Ga", 0.3333, 0.6667, 0.2224], ["Ga", 0.3333, 0.1667, 0.2224], ["Ga", 0.5, 0.5, 0.2224], ["Ga", 0.6667, 0.8333, 0.2224], ["Ga", 0.5, 0.0, 0.2224], ["Ga", 0.6667, 0.3333, 0.2224], ["Ga", 0.8333, 0.6667, 0.2224], ["Ga", 0.8333, 0.1667, 0.2224], ["N", 0.1667, 0.6667, 0.2361], ["N", 0.3333, 1.0, 0.2361], ["N", 0.1667, 0.1667, 0.2361], ["N", 0.3333, 0.5, 0.2361], ["N", 0.5, 0.8333, 0.2361], ["N", 0.5, 0.3333, 0.2361], ["N", 0.6667, 0.6667, 0.2361], ["N", 0.8333, 1.0, 0.2361], ["N", 0.6667, 0.1667, 0.2361], ["N", 0.8333, 0.5, 0.2361], ["N", 0.0, 0.8333, 0.2361], ["N", 1.0, 0.3333, 0.2361], ["H", 0.3333, 1.0, 0.258], ["H", 0.1667, 0.1667, 0.258], ["H", 0.3333, 0.5, 0.258], ["H", 0.5, 0.8333, 0.258], ["H", 0.6667, 0.6667, 0.258], ["H", 0.6667, 0.1667, 0.258], ["H", 0.8333, 0.5, 0.258], ["H", 0.0, 0.8333, 0.258], ["H", 1.0, 0.3333, 0.258], ["O", 0.3854, 0.4195, 0.8009], ["O", 0.6672, 0.2954, 0.6411], ["O", 0.8126, 0.3132, 0.7566], ["Ta", 0.9879, 0.7052, 0.8273], ["N", 0.3115, 0.1203, 0.8218], ["O", 0.0166, 0.1963, 0.9141], ["O", 0.9958, 0.7508, 0.6918], ["O", 0.1896, 0.2116, 0.8719], ["Si", 0.0776, 0.2561, 0.8824], ["O", 0.1534, 0.3447, 0.8226], ["Ta", 0.7814, 0.7865, 0.9321], ["N", 0.8647, 0.4139, 0.9083], ["Si", 0.0139, 0.1852, 0.9493], ["O", 0.4806, 0.488, 0.9627], ["Si", 0.5238, 0.2585, 0.6591], ["O", 0.2214, 0.8231, 0.9605], ["Si", 0.1449, 0.4809, 0.8126], ["O", 0.0052, 0.7682, 0.748], ["O", 0.3756, 0.3862, 0.9156], ["Ta", 0.6211, 0.7668, 0.7204], ["O", 0.1845, 0.318, 0.6433], ["N", 0.7814, 0.6291, 0.6416], ["O", 0.3499, 0.7645, 0.8558], ["O", 0.0414, 0.3709, 0.6807], ["N", 0.3866, 0.8089, 0.633], ["O", 0.4999, 0.9736, 0.962], ["Ta", 0.4701, 0.7347, 0.6578], ["O", 0.8727, 0.5685, 0.8535], ["N", 0.658, 0.3644, 0.9607], ["N", 0.3047, 0.6253, 0.8047], ["O", 0.9365, 0.7563, 0.9121], ["O", 0.3866, 0.1901, 0.6395], ["Ta", 0.6639, 0.2632, 0.891], ["Si", 0.3189, 0.7714, 0.822], ["Si", 0.9447, 0.454, 0.7686], ["O", 0.7055, 0.1255, 0.9073], ["O", 0.6679, 0.9729, 0.8504], ["O", 0.8991, 0.7729, 0.8025], ["Si", 0.3125, 0.9836, 0.804], ["O", 0.0651, 0.5393, 0.8325], ["Ta", 0.8608, 0.312, 0.6685], ["O", 0.6251, 0.5688, 0.786], ["O", 0.843, 0.187, 0.6395], ["O", 0.7353, 0.9551, 0.7262], ["Ta", 0.4722, 0.9875, 0.7053], ["Ta", 0.9273, 0.5945, 0.7182], ["O", 0.5033, 0.1429, 0.6826], ["Si", 0.2871, 0.7268, 0.8885], ["O", 0.3116, 0.5564, 0.672], ["Ta", 0.4683, 0.6121, 0.7876], ["O", 0.9741, 0.4947, 0.638], ["N", 0.0153, 0.8465, 0.8557], ["Si", 0.1957, 0.3915, 0.6741], ["Si", 0.0655, 0.8089, 0.8892], ["O", 0.0073, 0.0378, 0.9587], ["N", 0.2169, 0.9737, 0.8884], ["Ta", 0.9668, 0.4792, 0.8737], ["O", 0.8999, 0.5509, 0.7876], ["Si", 0.3667, 0.8431, 0.9476], ["Ta", 0.822, 0.4995, 0.9405], ["O", 0.9614, 0.5111, 0.9631], ["Ta", 0.9514, 0.645, 0.6568], ["O", 0.7693, 0.1936, 0.6994], ["Ta", 0.7989, 0.6547, 0.7711], ["Ta", 0.7775, 0.0443, 0.883], ["N", 0.4446, 0.9387, 0.8073], ["N", 0.8611, 0.4814, 0.6852], ["O", 0.6483, 0.833, 0.6388], ["O", 0.1936, 0.2407, 0.7619], ["O", 0.8741, 0.181, 0.961], ["O", 0.5061, 0.5593, 0.6384], ["N", 0.6075, 0.6625, 0.9164], ["O", 0.8151, 0.923, 0.9021], ["O", 0.6279, 0.6654, 0.6867], ["Si", 0.6256, 0.5655, 0.6602], ["O", 0.8179, 0.664, 0.9595], ["O", 0.6335, 0.4067, 0.9074], ["O", 0.0964, 0.4082, 0.8777], ["O", 0.5699, 0.058, 0.7387], ["O", 0.9386, 0.1577, 0.8628], ["O", 0.7641, 0.5246, 0.7386], ["O", 0.048, 0.4153, 0.7845], ["O", 0.9745, 0.1961, 0.7338], ["O", 0.0991, 0.7898, 0.6369], ["O", 0.477, 0.6606, 0.7474], ["O", 0.372, 0.6933, 0.9575], ["O", 0.7155, 0.8428, 0.9625], ["O", 0.3239, 0.6133, 0.902], ["Ta", 0.1655, 0.9332, 0.7376], ["Ta", 0.2227, 0.2401, 0.802], ["N", 0.5948, 0.7843, 0.8041], ["O", 0.1538, 0.3234, 0.9612], ["O", 0.3453, 0.192, 0.964], ["O", 0.0341, 0.5392, 0.7399], ["O", 0.2165, 0.3181, 0.7034], ["Ta", 0.7812, 0.1401, 0.7407], ["Si", 0.1259, 0.2103, 0.7293], ["Si", 0.3835, 0.0214, 0.8978], ["O", 0.4635, 0.1537, 0.92], ["O", 0.7536, 0.0705, 0.7806], ["O", 0.4977, 0.1041, 0.8719], ["O", 0.5602, 0.4083, 0.6731], ["N", 0.2825, 0.8989, 0.7148], ["N", 0.5091, 0.8373, 0.6936], ["Ta", 0.424, 0.5656, 0.9291], ["O", 0.12, 0.0627, 0.7215], ["N", 0.1912, 0.8151, 0.8155], ["O", 0.2729, 0.0068, 0.7708], ["O", 0.7572, 0.7537, 0.743], ["Ta", 0.4767, 0.3182, 0.9395], ["Ta", 0.1655, 0.048, 0.8521], ["Ta", 0.6314, 0.9632, 0.8101], ["N", 0.1112, 0.6784, 0.8866], ["N", 0.3762, 0.8701, 0.9108], ["O", 0.0666, 0.0843, 0.8209], ["O", 0.7788, 0.3041, 0.859]]}, "definitions": "The barrier for holes is the channel's valence edge less the insulator's, and that for electrons is the insulator's conduction edge less the channel's. By our own rule, the glass's valence edge passes over one filled level for every 20 anions, which in oxides usually puts it 0.2 to 0.7 eV under the highest, and with nitrogen can put it further. Its conduction edge passes over up to as many empty levels that are spread over fewer than ten atoms.", "notes_on_the_results": {"known_limit": "Against 12 measured cases on GaN and SiC, ten of this method's conduction edges were within about 0.8 eV, as often high as low. MgO's was about 3 eV too low, and that of an oxide of Al and Ti 1.5 eV too high. So a change in the barrier for electrons between insulators was no better than predicting none. "}, "run_times": ["r²SCAN and HSE06 on the channel's crystal (4 atoms): 11 s on 16 vCPUs (Intel Xeon).", "melt, quench and vibrations of the glass with PET-MAD, 6 runs (108 atoms): 2,332 to 2,418 s each on 4 vCPUs (AMD EPYC).", "r²SCAN relaxation of the glass in the DFT code, 6 runs (108 atoms): 131 to 541 s each on 16 vCPUs (AMD EPYC).", "levels of the glass in the DFT code, once with HSE06 and twice with dielectric-dependent PBE0, 6 runs (108 atoms): 228 to 538 s each on 16 vCPUs (AMD EPYC, Intel Xeon).", "melt and quench of the insulator on the channel with PET-MAD, 10 runs (284 atoms): 704 to 1,969 s each on 16 vCPUs (AMD EPYC, Intel Xeon).", "r²SCAN relaxation of the stack in the DFT code, 10 runs (374 atoms): 364 to 1,286 s each on 16 vCPUs (AMD EPYC, Intel Xeon)."]}